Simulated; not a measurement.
{"formula": "YbAgGe", "space_group": "P-62m", "property": "the elastic constants, and the bulk, shear and Young's moduli", "method": {"name": "small strains, starting from the crystal as relaxed in SCAN", "program": "VASP 6.6.1", "run_in": "SCAN", "as_run": ["VASP strained the relaxed crystal, in SCAN."], "in_general": "The cell is strained slightly along each independent direction, its atoms are relaxed, and the elastic constants are read from the stresses, in the ground state's own method and magnetic order. The moduli are Hill's means for a dense polycrystal at 0 K. They say how a perfect crystal gives at first, and nothing of when it yields or breaks. Our DFT code, VASP or ABINIT gives the forces and stresses, and our own scripts fit the constants to them. Outside our DFT code they also relax the atoms, and they correct VASP's stress for its cutoff."}, "notes": ["VASP strained the relaxed crystal, in SCAN."], "structure": {"cell": {"a": 6.988, "c": 4.246}, "sites": [["Yb", "3f", 0.4228, 0, 0], ["Ag", "3g", 0.7538, 0, 0.5], ["Ge", "1a", 0, 0, 0], ["Ge", "2d", "1/3", "2/3", 0.5]], "relaxed_in": "SCAN", "starting_structure": "a measured one from the Crystallography Open Database"}, "values": {"bulk_modulus_in_GPa": 81, "shear_modulus_in_GPa": 38, "Young's_modulus_in_GPa": 98}, "notes_on_the_results": {"notes": ["Elastic constants in GPa (atoms relaxed under strains of about 2%, x along a and y in the plane of a and b): C₁₁ = 120, C₁₂ = 51.3, C₁₃ = 67.6, C₃₃ = 115, C₄₄ = 55.2.", "A polycrystal, by Hill's mean: bulk modulus 80.8 GPa, shear modulus 37.8 GPa, Young's modulus 98.2 GPa, Poisson's ratio 0.30."]}, "run_times": {"this_calculation": ["The learned potential PET-OMat, finite-difference Hessian to precondition DFT's relaxation, 4 runs (9 atoms): 12 to 13 s each on 4 vCPUs (AMD EPYC), summing to 50 s.", "VASP, SCAN relaxation in a fixed cell for the elastic constants, 2 runs (9 atoms, 1,134 k-points): 52 min (3 steps) and 75 min (5 steps) on 16 vCPUs (AMD EPYC).", "VASP, SCAN relaxation in a fixed cell for the elastic constants, 2 runs (9 atoms, 1,134 k-points, 4 steps): 3.8 to 4.0 h each on 32 vCPUs.", "Together these used 286 vCPU-hours."]}}